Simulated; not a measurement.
{"formula": "SrBi3Fe3TiO12", "space_group": "R3", "property": "effective masses", "method": {"name": "r²SCAN+U without spin–orbit coupling or phonons, as the bare bands' conductivity masses, averaged over each edge's carriers at 300 K", "program": "The DFT code and BoltzTraP2 26.3.1"}, "notes": ["A carrier's mass is the harmonic mean over directions.", "The distance to the next band is the least at one k-point, among the states within 0.1 eV of the edge.", "Spin–orbit coupling on its heavy atoms can change the masses markedly.", "The moments are held in their order, which a real crystal may have lost at 300 K. Another order, even of nearly the same energy, can halve or double a heavy mass.", "Values are capped at 50 mₑ. A heavier mass is only rough, and the interpolation's noise can make it far too light.", "The calculated cell is nearly 4 copies of a smaller one. That folds the bands, so the next band can be the same one, brought from another wavevector.", "These masses can depend strongly on the U, and with the same U two codes differed by a quarter in one of our tests. Real carriers in such a crystal may hop as small polarons, which are left out.", "The remaining notes are on the crystal's structure and ground state.", "In our tests on oxides, the gap in r²SCAN with a U missed measured ones by 0.5 eV on average, and was about as often too wide as too narrow.", "r²SCAN+U can choose the wrong magnetic order, or give one to a crystal that really has none."], "caution": "Some of these results are doubtful; see the notes after them.", "values": {"electron_mass_mₑ": 14, "electron_masses_by_direction_mₑ": {"in the ab plane": 9.7, "along c": "over 50"}, "electron_density_of_states_mass_mₑ": 10, "effective_density_of_conduction_states_at_300_K_per_cm3": 7.9e+20, "distance_to_the_next_conduction_band_of_its_spin_eV": 0.07, "hole_mass_mₑ": 5.1, "hole_masses_by_direction_mₑ": {"in the ab plane": 3.9, "along c": 13}, "hole_density_of_states_mass_mₑ": 11, "effective_density_of_valence_states_at_300_K_per_cm3": 8.7e+20, "distance_to_the_next_valence_band_of_its_spin_eV": 0.01}, "structure": {"cell": {"a": 5.583, "c": 27.643}, "sites": [["Sr", "3a", 0, 0, -0.0003], ["Bi", "3a", 0, 0, 0.2378], ["Bi", "3a", 0, 0, 0.4873], ["Bi", "3a", 0, 0, 0.7373], ["Fe", "3a", 0, 0, 0.1281], ["Fe", "3a", 0, 0, 0.3762], ["Fe", "3a", 0, 0, 0.8796], ["Ti", "3a", 0, 0, 0.6237], ["O", "9b", 0, 0.5632, 0.2592], ["O", "9b", 0.1088, 0.3507, 0.8448], ["O", "9b", 0.1145, 0.7676, 0.0932], ["O", "9b", 0.1272, 0.3556, 0.3441]], "relaxed_in": "r²SCAN+U (U = 2.5 eV on Fe and 1.4 eV on Ti)", "starting_structure": "a calculated one from the Materials Project"}, "ground_state": {"method": "r²SCAN+U", "program": "dft", "energy_above_hull_meV_per_atom": 17, "magnetic_order": "antiferromagnetic"}, "notes_on_the_results": {"notes": ["Electrons: 9.70 mₑ in the ab plane and 560 along c, with a harmonic mean of 14.4. Their density-of-states mass, with all bands and valleys, is 10.0 mₑ. At the edge's own wavevector, the next band of its spin lies 0.07 eV higher. Among the states within 0.1 eV of the edge, that vertical distance is no smaller."], "on_the_method": {"known_error": "We have no test on magnets or on bands as narrow as its electrons' and holes', whose masses depend strongly on the functional and the U, and whose real carriers often hop as small polarons."}}, "run_times": {"this_property": ["r²SCAN+U single point with band energies, 8 runs (40 atoms, 98 k-points, spin-polarised): from 61 s (bands at 2 k-points) to 13 min (bands at 273 k-points) on 16 vCPUs (AMD EPYC), summing to 41 min.", "BoltzTraP2, band interpolation and Boltzmann transport (40 atoms, 38 bands, 447 irreducible k-points): 14 s on 4 vCPUs (AMD EPYC).", "Together these used 11 vCPU-hours."]}}